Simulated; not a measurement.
{"formula": "Gd3Zn11", "space_group": "Immm", "property": "electric field gradients and quadrupole couplings", "method": {"name": "r²SCAN", "program": "dft", "known_error": "In our tests on 74 crystals, none a known magnet or with a U, 83 quadrupole couplings lay typically 10% from the measured ones, but small ones can be far off, and in four salts with nearly degenerate d orbitals Fe's Mössbauer splittings were mostly 1.6 to 3 times too large."}, "notes": ["The gradients are for atoms at rest. Vzz is the tensor's principal value of largest size. A coupling is the size of eQVzz/h, for the isotope's tabulated quadrupole moment Q (Stone, IAEA, INDC(NDS)-0833, 2021). A site's number counts its element's sites in the structure's order.", "Spin–orbit coupling is left out, which can move the gradients at and beside Gd. In our tests it moved some heavy elements' by next to nothing, and Bi's in Bi₂Se₃ by over half.", "The gradient at Gd1 and Gd2 is less sure than the known error says: in our tests on three metals, Gd's was 0.4 to 1.6 times the measured one.", "The gradients are those of the magnetic state, whose order, uneven filling of the orbitals or slight distortion can give a site a gradient or an asymmetry that the structure's symmetry forbids. Where it makes a site's atoms differ, the largest is given. An NQR line leaves out the hyperfine field of that order, which would split it.", "The remaining notes are on the crystal's structure and ground state.", "r²SCAN can choose the wrong magnetic order in a metal."], "caution": "Some of these results are doubtful; see the notes after them.", "structure": {"cell": {"a": 4.35, "b": 8.845, "c": 12.878}, "sites": [["Gd", "2a", 0, 0, 0], ["Gd", "4i", 0, 0, 0.2945], ["Zn", "2d", 0.5, 0, 0.5], ["Zn", "4h", 0, 0.1843, 0.5], ["Zn", "8l", 0, 0.2829, 0.1376], ["Zn", "8l", 0, 0.359, 0.3416]], "relaxed_in": "r²SCAN", "starting_structure": "a measured one from the Crystallography Open Database"}, "values": {"sites": {"Gd1": {"Vzz_1e21_V_per_m2": -14.5, "asymmetry": 0.25, "isotope": "155Gd", "quadrupole_coupling_size_MHz": 445, "highest_NQR_line_MHz": 225}, "Gd2": {"Vzz_1e21_V_per_m2": 6.24, "asymmetry": 0.23, "isotope": "155Gd", "quadrupole_coupling_size_MHz": 191, "highest_NQR_line_MHz": 96.6}, "Zn1": {"Vzz_1e21_V_per_m2": -2.52, "asymmetry": 0.65, "Vzz_axis": "along c", "isotope": "67Zn", "quadrupole_coupling_size_MHz": 7.45, "highest_NQR_line_MHz": 2.09}, "Zn2": {"Vzz_1e21_V_per_m2": -2.57, "asymmetry": 0.33, "Vzz_axis": "along c", "isotope": "67Zn", "quadrupole_coupling_size_MHz": 7.59, "highest_NQR_line_MHz": 2.23}, "Zn3": {"Vzz_1e21_V_per_m2": 2.69, "asymmetry": 0.61, "Vzz_axis": "towards a neighbouring Zn", "isotope": "67Zn", "quadrupole_coupling_size_MHz": 7.95, "highest_NQR_line_MHz": 2.24}, "Zn4": {"Vzz_1e21_V_per_m2": 3.34, "asymmetry": 0.32, "Vzz_axis": "towards a neighbouring Zn", "isotope": "67Zn", "quadrupole_coupling_size_MHz": 9.87, "highest_NQR_line_MHz": 2.9}}}, "ground_state": {"method": "r²SCAN", "program": "dft", "energy_above_hull_meV_per_atom": 0, "magnetic_order": "ferromagnetic"}, "notes_on_the_results": {"notes": ["At Gd1 and Gd2, a coarser mesh of k-points may change the gradient by up to a quarter, or by 0.04 × 10²¹ V/m² where it is small."]}, "run_times": {"this_property": ["r²SCAN single point with electric field gradients, 2 runs (14 atoms, spin-polarised): 62 s (400 k-points) and 94 s (768 k-points) on 16 vCPUs (AMD EPYC)."]}}